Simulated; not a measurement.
{"series": "Core levels after adsorption of InMe3 on the bare nonpolar faces of hexagonal semiconductors", "what_changes": "the compound", "about": "These values are gathered from the members' own records, and the series may have further members that aren't given here. A pair of members is compared in the methods that have both. The methods disagree on it if two put it in opposite orders, each by more than any stated margin, and it's otherwise too close to tell if one is within that margin. Signs are counted likewise. A percentage is null where the mean size is within the margin. Agreement between methods doesn't show that they're right.", "quantities": [{"quantity": "In 3d5/2 binding energy from the clean face's vacuum level, in eV", "methods_and_checks": ["Plane-wave PAW DFT in VASP 6.6.1, as the difference of total energies with and without a core hole, corrected on a surface for the hole's periodic images. Each functional takes the same structure, which r²SCAN+rVV10 in our DFT code relaxed, mostly from a learned potential's proposal. Each element's binding energies are tied to one measured line, so the functionals' agreement on their size shows little, and it's their changes between members that test them. The runs have a frozen core, and on our test molecules r²SCAN's 2p shifts of Al, Si, P and S were on average 6 to 7% larger than all-electron PySCF's, by up to 0.6 eV, and some metals' were off by as large a share or more. A small shift whose initial- and final-state parts nearly cancel can be off by a larger one. A member with unlike atoms of an element gives the sort that its note names. Unless the quantity names an element, that atom can be of another element from one member to the next, as the one that binds comes first. Outside metals each face has its own zero, its vacuum level, so a change of binding energy between faces includes that of their potentials, and spectra wouldn't show it as it stands. Members can differ in their site and coverage, and their own records have the known errors."], "members": [{"member": "bare AlN(10-10)", "note": "3d5/2 of In in InMe3, bonded to 3 C, and to 2 N and Al of the surface; its own record has a doubt; its sort is unchecked against measurements", "r²SCAN": 450.02, "HSE06": 450.03, "PBEsol": 449.91}, {"member": "bare GaN(10-10)", "note": "3d5/2 of In in InMe3, bonded to 3 C, and to N of the surface; its sort is unchecked against measurements", "r²SCAN": 448.66, "HSE06": 448.6, "PBEsol": 448.66}], "agreement": {"margin": 0.1, "all methods": {"on_each_member's_sign": {"agree": 2, "disagree": 0}, "on_each_pair's_order": {"agree": 1, "disagree": 0}}, "HSE06 against r²SCAN": {"on_each_member's_sign": {"agree": 2, "disagree": 0}, "on_each_pair's_order": {"agree": 1, "disagree": 0}, "mean_difference": -0.025, "mean_absolute_difference_as_percent_of_the_mean_size": 0.0, "mean_absolute_difference_in_changes_between_members_as_percent_of_their_mean_size": 5.1}, "PBEsol against r²SCAN": {"on_each_member's_sign": {"agree": 2, "disagree": 0}, "on_each_pair's_order": {"agree": 1, "disagree": 0}, "mean_difference": -0.055, "mean_absolute_difference_as_percent_of_the_mean_size": 0.0, "mean_absolute_difference_in_changes_between_members_as_percent_of_their_mean_size": 8.1}}}, {"quantity": "shift from free InMe3's In bonded to 3 C, in eV", "methods_and_checks": ["Plane-wave PAW DFT in VASP 6.6.1, as the difference of total energies with and without a core hole, corrected on a surface for the hole's periodic images. Each functional takes the same structure, which r²SCAN+rVV10 in our DFT code relaxed, mostly from a learned potential's proposal. Each element's binding energies are tied to one measured line, so the functionals' agreement on their size shows little, and it's their changes between members that test them. The runs have a frozen core, and on our test molecules r²SCAN's 2p shifts of Al, Si, P and S were on average 6 to 7% larger than all-electron PySCF's, by up to 0.6 eV, and some metals' were off by as large a share or more. A small shift whose initial- and final-state parts nearly cancel can be off by a larger one. A member with unlike atoms of an element gives the sort that its note names. Unless the quantity names an element, that atom can be of another element from one member to the next, as the one that binds comes first. Outside metals each face has its own zero, its vacuum level, so a change of binding energy between faces includes that of their potentials, and spectra wouldn't show it as it stands. Members can differ in their site and coverage, and their own records have the known errors."], "members": [{"member": "bare AlN(10-10)", "note": "3d5/2 of In in InMe3, bonded to 3 C, and to 2 N and Al of the surface; counted from free InMe3's In bonded to 3 C; its own record has a doubt; its sort is unchecked against measurements", "r²SCAN": -0.47, "HSE06": -0.47, "PBEsol": -0.6}, {"member": "bare GaN(10-10)", "note": "3d5/2 of In in InMe3, bonded to 3 C, and to N of the surface; counted from free InMe3's In bonded to 3 C; its sort is unchecked against measurements", "r²SCAN": -1.84, "HSE06": -1.89, "PBEsol": -1.84}], "agreement": {"margin": 0.1, "all methods": {"on_each_member's_sign": {"agree": 2, "disagree": 0}, "on_each_pair's_order": {"agree": 1, "disagree": 0}}, "HSE06 against r²SCAN": {"on_each_member's_sign": {"agree": 2, "disagree": 0}, "on_each_pair's_order": {"agree": 1, "disagree": 0}, "mean_difference": -0.025, "mean_absolute_difference_as_percent_of_the_mean_size": 2.2, "mean_absolute_difference_in_changes_between_members_as_percent_of_their_mean_size": 3.6}, "PBEsol against r²SCAN": {"on_each_member's_sign": {"agree": 2, "disagree": 0}, "on_each_pair's_order": {"agree": 1, "disagree": 0}, "mean_difference": -0.065, "mean_absolute_difference_as_percent_of_the_mean_size": 5.6, "mean_absolute_difference_in_changes_between_members_as_percent_of_their_mean_size": 9.5}}}, {"quantity": "C 1s binding energy from the clean face's vacuum level, in eV", "methods_and_checks": ["Plane-wave PAW DFT in VASP 6.6.1, as the difference of total energies with and without a core hole, corrected on a surface for the hole's periodic images. Each functional takes the same structure, which r²SCAN+rVV10 in our DFT code relaxed, mostly from a learned potential's proposal. Each element's binding energies are tied to one measured line, so the functionals' agreement on their size shows little, and it's their changes between members that test them. The runs have a frozen core, and on our test molecules r²SCAN's 2p shifts of Al, Si, P and S were on average 6 to 7% larger than all-electron PySCF's, by up to 0.6 eV, and some metals' were off by as large a share or more. A small shift whose initial- and final-state parts nearly cancel can be off by a larger one. A member with unlike atoms of an element gives the sort that its note names. Unless the quantity names an element, that atom can be of another element from one member to the next, as the one that binds comes first. Outside metals each face has its own zero, its vacuum level, so a change of binding energy between faces includes that of their potentials, and spectra wouldn't show it as it stands. Members can differ in their site and coverage, and their own records have the known errors."], "members": [{"member": "bare AlN(10-10)", "note": "1s of C in InMe3, bonded to 3 H and In, and to Al of the surface; its own record has a doubt; its sort is unchecked against measurements", "r²SCAN": 288.63, "HSE06": 288.64, "PBEsol": 288.72}, {"member": "bare GaN(10-10)", "note": "1s of C in InMe3, bonded to 3 H and In; the mean of 1 at 288.25 and 2 at 288.16 in r²SCAN; its sort is unchecked against measurements", "r²SCAN": 288.19, "HSE06": 288.2, "PBEsol": 288.29}], "agreement": {"margin": 0.1, "all methods": {"on_each_member's_sign": {"agree": 2, "disagree": 0}, "on_each_pair's_order": {"agree": 1, "disagree": 0}}, "HSE06 against r²SCAN": {"on_each_member's_sign": {"agree": 2, "disagree": 0}, "on_each_pair's_order": {"agree": 1, "disagree": 0}, "mean_difference": 0.01, "mean_absolute_difference_as_percent_of_the_mean_size": 0.0, "mean_absolute_difference_in_changes_between_members_as_percent_of_their_mean_size": 0.0}, "PBEsol against r²SCAN": {"on_each_member's_sign": {"agree": 2, "disagree": 0}, "on_each_pair's_order": {"agree": 1, "disagree": 0}, "mean_difference": 0.095, "mean_absolute_difference_as_percent_of_the_mean_size": 0.0, "mean_absolute_difference_in_changes_between_members_as_percent_of_their_mean_size": 2.3}}}, {"quantity": "shift from free InMe3's C bonded to 3 H and In, in eV", "methods_and_checks": ["Plane-wave PAW DFT in VASP 6.6.1, as the difference of total energies with and without a core hole, corrected on a surface for the hole's periodic images. Each functional takes the same structure, which r²SCAN+rVV10 in our DFT code relaxed, mostly from a learned potential's proposal. Each element's binding energies are tied to one measured line, so the functionals' agreement on their size shows little, and it's their changes between members that test them. The runs have a frozen core, and on our test molecules r²SCAN's 2p shifts of Al, Si, P and S were on average 6 to 7% larger than all-electron PySCF's, by up to 0.6 eV, and some metals' were off by as large a share or more. A small shift whose initial- and final-state parts nearly cancel can be off by a larger one. A member with unlike atoms of an element gives the sort that its note names. Unless the quantity names an element, that atom can be of another element from one member to the next, as the one that binds comes first. Outside metals each face has its own zero, its vacuum level, so a change of binding energy between faces includes that of their potentials, and spectra wouldn't show it as it stands. Members can differ in their site and coverage, and their own records have the known errors."], "members": [{"member": "bare AlN(10-10)", "note": "1s of C in InMe3, bonded to 3 H and In, and to Al of the surface; counted from free InMe3's C bonded to 3 H and In; its own record has a doubt; its sort is unchecked against measurements", "r²SCAN": -0.72, "HSE06": -0.74, "PBEsol": -0.75}, {"member": "bare GaN(10-10)", "note": "1s of C in InMe3, bonded to 3 H and In; the mean of 1 at -1.10 and 2 at -1.19 in r²SCAN; counted from free InMe3's C bonded to 3 H and In; its sort is unchecked against measurements", "r²SCAN": -1.16, "HSE06": -1.19, "PBEsol": -1.18}], "agreement": {"margin": 0.1, "all methods": {"on_each_member's_sign": {"agree": 2, "disagree": 0}, "on_each_pair's_order": {"agree": 1, "disagree": 0}}, "HSE06 against r²SCAN": {"on_each_member's_sign": {"agree": 2, "disagree": 0}, "on_each_pair's_order": {"agree": 1, "disagree": 0}, "mean_difference": -0.025, "mean_absolute_difference_as_percent_of_the_mean_size": 2.7, "mean_absolute_difference_in_changes_between_members_as_percent_of_their_mean_size": 2.3}, "PBEsol against r²SCAN": {"on_each_member's_sign": {"agree": 2, "disagree": 0}, "on_each_pair's_order": {"agree": 1, "disagree": 0}, "mean_difference": -0.025, "mean_absolute_difference_as_percent_of_the_mean_size": 2.7, "mean_absolute_difference_in_changes_between_members_as_percent_of_their_mean_size": 2.3}}}, {"quantity": "shift from the substrate's own line, of a surface atom that the species has changed, in eV", "methods_and_checks": ["Plane-wave PAW DFT in VASP 6.6.1, as the difference of total energies with and without a core hole, corrected on a surface for the hole's periodic images. Each functional takes the same structure, which r²SCAN+rVV10 in our DFT code relaxed, mostly from a learned potential's proposal. Each element's binding energies are tied to one measured line, so the functionals' agreement on their size shows little, and it's their changes between members that test them. The runs have a frozen core, and on our test molecules r²SCAN's 2p shifts of Al, Si, P and S were on average 6 to 7% larger than all-electron PySCF's, by up to 0.6 eV, and some metals' were off by as large a share or more. A small shift whose initial- and final-state parts nearly cancel can be off by a larger one. A member with unlike atoms of an element gives the sort that its note names. Unless the quantity names an element, that atom can be of another element from one member to the next, as the one that binds comes first. Outside metals each face has its own zero, its vacuum level, so a change of binding energy between faces includes that of their potentials, and spectra wouldn't show it as it stands. Members can differ in their site and coverage, and their own records have the known errors."], "members": [{"member": "bare AlN(10-10)", "note": "2p3/2 of surface Al bonded to 3 N, and to C of the species; its own record has a doubt; its sort is unchecked against measurements", "r²SCAN": -0.09, "HSE06": -0.07, "PBEsol": -0.08}, {"member": "bare GaN(10-10)", "note": "1s of surface N bonded to 3 Ga, and to In of the species; its sort is unchecked against measurements", "r²SCAN": -0.19, "HSE06": -0.16, "PBEsol": -0.19}], "agreement": {"margin": 0.1, "all methods": {"on_each_member's_sign": {"agree": 1, "disagree": 0, "too_close_to_tell": 1}, "on_each_pair's_order": {"agree": 0, "disagree": 0, "too_close_to_tell": 1}}, "HSE06 against r²SCAN": {"on_each_member's_sign": {"agree": 1, "disagree": 0, "too_close_to_tell": 1}, "on_each_pair's_order": {"agree": 0, "disagree": 0, "too_close_to_tell": 1}, "mean_difference": 0.025, "mean_absolute_difference_as_percent_of_the_mean_size": 17.9, "mean_absolute_difference_in_changes_between_members_as_percent_of_their_mean_size": null}, "PBEsol against r²SCAN": {"on_each_member's_sign": {"agree": 1, "disagree": 0, "too_close_to_tell": 1}, "on_each_pair's_order": {"agree": 0, "disagree": 0, "too_close_to_tell": 1}, "mean_difference": 0.005, "mean_absolute_difference_as_percent_of_the_mean_size": 3.6, "mean_absolute_difference_in_changes_between_members_as_percent_of_their_mean_size": null}}}]}